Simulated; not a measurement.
{"formula": "MgNi2Cl6", "space_group": "C2/m", "property": "band gap", "method": {"name": "HSE06, without phonons or spin–orbit coupling", "program": "dft", "known_error": "In our tests on 44 magnetic insulators of 3d metals, HSE06 missed the measured gap, mostly an edge of absorption, by 0.7 eV on average, and was usually too wide."}, "notes": ["Whether the gap is direct is judged in the zone of the magnetic cell, which is twice as large as the crystal's primitive cell and folds its bands.", "Excitations within a partly filled d shell can absorb light far below this gap.", "The remaining notes are on the crystal's structure and ground state.", "r²SCAN+U+rVV10 can choose the wrong magnetic order, or give one to a crystal that really has none."], "structure": {"cell": {"a": 13.072, "b": 3.516, "c": 8.408, "beta": 105.88}, "sites": [["Mg", "2a", 0, 0, 0], ["Ni", "4i", 0.3325, 0, 0.6643], ["Cl", "4i", 0.0366, 0, 0.3065], ["Cl", "4i", 0.2983, 0, 0.3688], ["Cl", "4i", 0.3624, 0, 0.9609]], "relaxed_in": "r²SCAN+U+rVV10 (U = 2.4 eV on Ni)", "starting_structure": "a calculated one from the Alexandria database"}, "values": {"band_gap_eV": 4.4, "gap_type": "indirect, but nearly direct", "least_direct_gap_eV": 4.42, "sizes_of_the_largest_moments_within_atomic_spheres_μB": {"Ni": 1.68, "Cl": 0.14}}, "ground_state": {"method": "r²SCAN+U+rVV10", "program": "dft", "energy_above_hull_meV_per_atom": 6, "band_gap_eV": 3.36, "magnetic_order": "antiferromagnetic"}, "run_times": {"this_property": ["HSE06 single point with band energies (18 atoms, 18 k-points, bands at 10 k-points, spin-polarised): 65 s on 16 vCPUs (Intel Xeon)."]}}